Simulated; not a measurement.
{"film": "amorphous In–Ga–Zn oxide (In:Ga:Zn = 1:1:2)", "defect": "one added H", "series": "Added H atoms in amorphous In–Ga–Zn oxide (In:Ga:Zn = 1:1:2), from site to site", "method": "Plane-wave PAW DFT in our DFT code, at the one k-point (¼, ¼, ¼) and at the film's own fixed lattice. r²SCAN found the structures, with the middle of a smooth cutoff at 330 eV in the searches and then at 540 eV. HSE06, DD-PBE0 and HISS are single points at those structures, at 510 eV. DD-PBE0 has 1/ε∞ = 0.28 of exact exchange, by the film's calculated ε∞, and HISS is a double range-separated hybrid. An even number of electrons was relaxed without spin, and then tested for a lower magnetic state in r²SCAN, but in the hybrids only at saddles with a narrow gap. \"HSE06, relaxed\" is no single point, but has each structure converged again in HSE06. At each charge DFT relaxed starting structures about the site, and for a full shell that stayed there a learned potential proposed more. The lowest form at the site was taken, which needn't be the lowest in the cell. Where hops were searched, it then settled, step by step, into any lower minimum that it reaches with its electrons kept, either over less than 0.2 eV or, if that minimum is no hop away, by a way no higher than its lowest hop. Values are for the settled form unless they say otherwise. H was searched throughout one sphere, of radius 3.5 Å about an O, so its forms lie at different places. At +1 it's a hydroxyl. At −1 it was searched as H⁻ on metal, and separately as a hydroxyl beside two electrons that metals trap within 4.2 Å of the H, and a level takes the lower of those in each method unless it says otherwise. That second search mostly began by drawing two metals together as the O between them made way. It had no learned potential, hops or settling, so how fast its form arises is unknown, and charge 0 wasn't started from it. A formation energy has the Fermi level at the conduction edge, counts O from ½O₂ and H from ½H₂ at rest, and has Kumagai and Oba's correction for a charge's images. A level (q/q′) is the Fermi level at which those charges tie. Levels are counted from the same method's conduction edge in the perfect cell, with its atoms at rest, so a negative one is in the gap and a positive one in the band. That edge is at Γ, from a 2×2×2 mesh. Electrons that spread over more than a quarter of the atoms are the band's, and give no value. Atoms' shares and charges, lengths and harmonic wavenumbers are r²SCAN's. A free energy adds the ideal gas and three modes for each atom that comes or goes, and no other change in the film's vibrations or edges. To see whether the glass itself had relaxed, each full shell's form was undone, with any missing O put back in the best of up to 25 holes. A form one hop away wasn't, and may include such a gain. It's the end of one of the lowest few hops, and others may end lower. In, Ga and Zn count as bonded to O within 2.65, 2.35 and 2.5 Å, and to H within 2.45, 2.2 and 2.25. A bond to O is broken or made if it passes that by 0.15 Å on both sides. Coordinates are in Å from the O, the vacant site, the H or the middle of two H.", "film's_making": "The film is modelled by 8 cubic, periodic and stoichiometric cells of 162 atoms, with no surface and no hydrogen of their own. A learned potential cooled each from a melt, at 30 K/ps from 1,900 to 700 K, at no pressure. Most compositions were cooled more slowly, but those like this one then tend to crystallise. r²SCAN relaxed the cells to zero pressure, though a cube keeps a shear stress of about 1 GPa, and aged them: it put a vacancy (neutral, and +2) or a proton at each O, or a hydride beside each metal atom, relaxed, undid that and relaxed again, and kept any form that was over 0.04 eV lower with no O–O or metal–metal bond. A wider search can still find lower ones. A sputtered or ALD film isn't made so, and its structure may differ.", "known_errors": "At 34 sites r²SCAN's search was repeated with twice the effort and another seed. Of their 60 forms, 49 kept their energy within 0.05 eV. Seven came out lower, by up to 0.4 eV (about 30% of r²SCAN's gap), and four higher, by up to 0.75. Forms in five compositions were relaxed again in cells eight times as large, in r²SCAN at the lower cutoff and with no new search. Some bare vacancies then gave their electrons to the band, and fell by 0.4 to 1.5 eV (30% of r²SCAN's gap or more), so the small cell can hold forms that a film wouldn't. They were all three neutral ones whose filled level lay within 0.3 eV of the conduction edge, three of 13 from there to 0.7, and seven of nine at +1 within 0.6, but none of 13 deeper forms. With electrons kept at the defect, 39 levels moved by 0.05 eV (root mean square; 4% of that gap), and 81 formation energies by 0.06, but 20 others, in which more than five atoms move over 0.5 Å, by 0.18 (15%). At the same structures, 16 r²SCAN levels differed in VASP by 0.04 eV, and 40 formation energies by 0.07 (root mean squares; 3 and 5% of the gap). From each method's conduction edge, 29 levels lay on average 0.57 eV higher in r²SCAN than in the RPA with G₀W₀'s edge, and 0.40 higher in HSE06 (19 and 14% of G₀W₀'s gap). DD-PBE0's and HISS's differed from the RPA's by 2 and 5% of it (root mean squares), though their gaps are 17% wider. Those tests were made before the hydroxyl was searched at −1. With about twice the starts its energy stayed within 0.05 eV at 17 of 24 sites, fell at six, by up to 0.3 eV (about 25% of r²SCAN's gap), and rose at one, by 0.4. A site then also starts from the whole cell's other minima, which lowered about one in eight, by a median of 0.3 eV and up to 1.2. Others may be missed by as much. In cells eight times as large, 20 forms with two electrons trapped beside one H were relaxed again too. Five of the nine whose filled level lay over r²SCAN's conduction edge or within 0.3 eV of it gave them to the band, but none of 11 deeper ones. With their electrons kept, their levels moved by 0.05 eV (root mean square; 3% of r²SCAN's gap). With the hydroxyl, 13 r²SCAN levels differed in VASP by 0.02 eV (2% of the gap), and 11 lay on average 0.57 eV over the RPA's, HSE06's 0.36 over, DD-PBE0's 0.04 under and HISS's 0.06 over (19, 12, 1 and 2% of G₀W₀'s gap). The correction for images puts its whole charge at the H, which by a model of two point charges lowers its level by about 0.02 eV.", "lab_check": "We found no measured thermodynamic level or formation energy of this defect in an amorphous film, so those and their trends with composition are unchecked. r²SCAN and HSE06 make H a shallow donor in crystalline ZnO, In₂O₃ and β-Ga₂O₃, as H or muonium is observed to be, while DD-PBE0 and HISS put its (+1/−1) level 0.3 eV under β-Ga₂O₃'s conduction edge. In dense amorphous InGaZnO₄ each method makes the lowest H⁺ stabler than the lowest H⁻ up to the conduction edge, in all eight cells, and in HSE06 no neutral atom was stable at any of 58 sites, as measured carriers and muons imply. A hydroxyl beside two trapped electrons, which was searched after that check, is stabler than the cell's lowest H⁺ at the edge in one of them in DD-PBE0 and HISS, and in none in r²SCAN or HSE06. With no bar set, H⁻'s filled level there (at the 50 or so sites where it stood out from the valence band) was on average 27% shallower in HSE06 than a measured state that grows with H but may be OH's, and 3 to 6% deeper in HISS and DD-PBE0. Five of hydrogen's harmonic wavenumbers in crystalline ZnO and In₂O₃ were 5.3% from measured ones in r²SCAN (root mean square, with the stretches' anharmonicity taken out), which just misses our bar of 5%. HSE06's gap of amorphous InGaZnO₄ is 21% under measured ones, and DD-PBE0's and HISS's are 8 to 9% over.", "cell": {"atoms": "In18 Ga18 Zn36 O90", "side_Å": 12.79, "film's_density_g/cm³": 5.67}, "site": "cell 2, site 103, an O that was chosen at random, apart from its cell's others", "cell's_gap_eV": {"r²SCAN": 1.35, "HSE06": 2.46, "DD-PBE0": 3.45, "HISS": 3.37, "HSE06, relaxed": 2.51}, "calculated_static_permittivity_in_the_correction": 11.5, "charges": [{"charge": "+1", "starting_structures": "56, of which 13 went to another place or bonding", "hydrogen_is": "a hydroxyl", "hydrogen": [{"nearest_O_Å": 1.012, "next_O_Å": 1.61, "between_those_O_Å": 2.61, "nearest_O's_metals": "Ga at 1.87 Å (4 O), Zn at 1.93 Å (4 O)", "Bader_charge_e": 0.63}], "from_the_chosen_site_Å": 1.28, "film's_change": {"furthest_move": "O by 1.41 Å", "move_over_0.5_Å": "13 O, 3 In, 6 Zn and 1 Ga", "bonds_broken": "4 In–O and 6 Zn–O", "bonds_made": "3 In–O and 6 Zn–O"}, "atoms_within_3.5_Å_xyz": "H 0.00 0.00 0.00; O 0.04 -0.68 -0.75; O 0.01 1.30 0.95; Zn 0.77 0.49 -2.10; Ga 1.02 -2.19 -0.22; Ga -0.73 0.61 2.50; O -2.08 -0.52 1.78; Zn -0.90 2.73 -0.10; O 2.30 -1.65 0.94; Zn 2.01 -0.37 2.31; O -2.43 1.77 -0.82; O 2.26 1.67 -1.39; In -3.21 0.27 0.22; In 1.82 2.63 0.51; O -0.32 -3.29 0.28; O 0.44 -0.48 3.40", "H's_wavenumbers_cm⁻¹": [2800, 1238, 1007], "formation_energy_eV": {"r²SCAN": -0.94, "HSE06": -0.76, "DD-PBE0": -0.34, "HISS": -0.47, "HSE06, relaxed": -0.74}, "of_which_the_images'_correction_in_r²SCAN_eV": 0.12}, {"charge": "0", "searched_without": "any start from the hydroxyl beside trapped electrons, which with one electron may be a form too, and the lowest", "starting_structures": "2, of which 1 trapped their charge elsewhere in the film and 1 gave electrons to the conduction band", "no_form": "r²SCAN found none here, and the hybrids weren't tried."}, {"charge": "−1", "searched_as": "H⁻ on metal", "starting_structures": "45, of which 10 went to another place or bonding and 9 gave electrons to the conduction band", "hydrogen_is": "H on metal", "hydrogen": [{"nearest_O_Å": 2.463, "its_metals": "Ga at 1.72 Å (4 O), In at 1.88 Å (5 O)", "Bader_charge_e": -0.46}], "from_the_chosen_site_Å": 3.37, "film's_change": {"furthest_move": "O by 1.13 Å", "move_over_0.5_Å": "4 O and 1 Zn", "bonds_broken": "1 In–O, 1 Ga–O and 2 Zn–O", "bonds_made": "2 In–O and 3 Zn–O"}, "atoms_within_3.5_Å_xyz": "H 0.00 0.00 0.00; Ga -1.08 0.96 0.93; In 0.34 -1.13 -1.46; O 1.82 0.47 -1.60; O -2.33 0.62 -0.52; O -0.87 -0.29 2.30; O 0.42 2.06 1.60; O 1.10 -2.40 0.35; Zn 0.70 -1.47 2.18; O -0.78 -0.03 -2.95; In 3.04 0.49 0.03; O 2.52 -0.59 1.86; Zn -2.83 -1.15 -1.10; O -1.42 -2.60 -1.38; O -0.34 3.11 -1.19; In -1.69 1.71 -2.39; Zn 1.09 3.23 0.09; Zn 1.85 1.21 2.69", "H's_wavenumbers_cm⁻¹": [1675, 844, 676], "highest_filled_Kohn–Sham_level_with_over_8%_on_H,_where_near_or_over_the_valence_edge_eV": {"HSE06": -2.36, "DD-PBE0": -3.33, "HSE06, relaxed": -2.4}, "formation_energy_eV": {"r²SCAN": 1.18, "HSE06": 1.12, "DD-PBE0": 0.71, "HISS": 0.83, "HSE06, relaxed": 1.1}, "of_which_the_images'_correction_in_r²SCAN_eV": 0.08, "to_add_for_a_free_energy_eV": {"for its H, against 0.05 bar of H₂": {"100 °C": 0.31}}}, {"charge": "−1", "searched_as": "a hydroxyl beside two trapped electrons", "starting_structures": "92, of which 48 gave electrons to the conduction band and 13 went to another place or bonding", "hydrogen_is": "a hydroxyl", "hydrogen": [{"nearest_O_Å": 0.984, "next_O_Å": 1.85, "between_those_O_Å": 2.75, "nearest_O's_metals": "Ga at 1.85 Å (4 O), In at 2.36 Å (4 O), In at 2.44 Å (5 O)", "Bader_charge_e": 0.62}], "trapped_electrons": {"of_the_highest_filled_level": "In with 4 O has 19% (and gains 0.49 e), In with 5 O has 18% (and gains 0.51 e)", "closest_of_those_metals": "In–In at 2.74 Å, against 3.27 in the perfect film"}, "from_the_chosen_site_Å": 3.4, "film's_change": {"furthest_move": "O by 1.12 Å", "move_over_0.5_Å": "7 O, 1 Zn, 1 Ga and 1 In", "bonds_broken": "1 In–O and 3 Zn–O", "bonds_made": "2 In–O, 1 Ga–O and 3 Zn–O"}, "atoms_within_3.5_Å_xyz": "H 0.00 0.00 0.00; O -0.97 -0.18 0.01; O 1.76 -0.56 0.05; Ga -1.69 0.20 -1.65; O -0.01 0.36 -2.39; In -0.76 -2.15 1.45; In -1.66 0.32 2.21; O -0.81 2.15 1.84; Zn 2.77 1.03 -0.19; In 1.75 -0.93 -2.21; O -1.12 3.03 -0.99; Ga 2.68 -1.65 1.23; O 2.09 2.36 -1.49; O -0.73 -3.41 -0.26", "H's_wavenumbers_cm⁻¹": [3390, 1090, 737], "trapped_electrons'_Kohn–Sham_level_eV": {"r²SCAN": -0.17, "HSE06": -0.74, "DD-PBE0": -1.59, "HISS": -1.17, "HSE06, relaxed": -0.85}, "formation_energy_eV": {"r²SCAN": 0.84, "HSE06": 0.73, "DD-PBE0": 0.36, "HISS": 0.72, "HSE06, relaxed": 0.68}, "of_which_the_images'_correction_in_r²SCAN_eV": 0.06, "relaxed_at_+1,_in_r²SCAN_at_the_lower_cutoff": {"over_the_form_given_at_+1_eV": 0.8, "film's_furthest_atom_from_its_first_place_Å": 0.75}}], "level_(+1/−1)_from_the_conduction_edge_eV": {"r²SCAN": 0.89, "HSE06": 0.74, "DD-PBE0": 0.35, "HISS": 0.6, "HSE06, relaxed": 0.71}, "that_level_with_each_form_at_−1_eV": {"searched as H⁻ on metal": {"r²SCAN": 1.06, "HSE06": 0.94, "DD-PBE0": 0.53, "HISS": 0.65, "HSE06, relaxed": 0.92}, "searched as a hydroxyl beside two trapped electrons": {"r²SCAN": 0.89, "HSE06": 0.74, "DD-PBE0": 0.35, "HISS": 0.6, "HSE06, relaxed": 0.71}}, "stable_charge_at_the_conduction_edge,_before_any_hop": {"r²SCAN": "+1", "HSE06": "+1", "DD-PBE0": "+1", "HISS": "+1", "HSE06, relaxed": "+1"}, "those_methods_agree_on_it": true, "notes": ["At charge +1, the film doesn't go back once the defect is undone, but in r²SCAN stays 0.17 eV over where it began.", "In the second form at −1, in r²SCAN, the highest filled level lies over the conduction edge or within 0.3 eV of it, so in a larger cell the band may take its electrons.", "In the second form at −1, the film doesn't go back once the defect is undone, but in r²SCAN stays 0.11 eV over where it began."], "note_on_the_runs": "A run of rough relaxations has up to four, with the time of all and the steps of the longest.", "run_times": ["rough r²SCAN relaxations of a search, in our DFT code, 33 runs (162 to 163 atoms): 45 to 551 s each on 8 vCPUs (AMD EPYC).", "relaxations with a learned potential, and not DFT, 2 runs (163 atoms): 3 s each on one shared H100.", "r²SCAN relaxation and single point, in our DFT code, 7 runs (162 to 163 atoms): 161 to 613 s each on 8 vCPUs (AMD EPYC, Intel Xeon).", "single points in HSE06, DD-PBE0, HISS, with the search for lower states, in our DFT code, 3 runs (162 to 163 atoms): 42 to 46 s each on one H200.", "HSE06 relaxation and single point, in our DFT code, 3 runs (162 to 163 atoms): 19 to 27 s each on one H200.", "r²SCAN force constants by finite differences, in our DFT code, 3 runs (163 atoms): 185 to 407 s each on 8 vCPUs (AMD EPYC).", "the molecule H₂ in each method, in our DFT code (2 atoms): 43 s on one H200.", "rough r²SCAN relaxations of a search, in our DFT code, 25 runs (162 to 163 atoms): 133 to 1,624 s each on 4 vCPUs (AMD EPYC, Intel Xeon).", "single points in HSE06, DD-PBE0, HISS, with the search for lower states, in our DFT code (163 atoms): 44 s on one H100.", "HSE06 relaxation and single point, in our DFT code (163 atoms): 24 s on one H100.", "single points in r²SCAN, HSE06, DD-PBE0, HISS, with the search for lower states, in our DFT code (162 atoms): 120 s on one H200.", "single points in HSE06, with the search for lower states, in our DFT code (162 atoms): 39 s on one H200."]}